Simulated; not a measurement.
{"formula": "Ce15B8N25", "space_group": "R-3c", "property": "a calculation that gave no result", "of": "relaxed structure and ground state", "method": {"name": "MS2", "program": "VASP 6.6.1", "in_general": "The crystal is relaxed with density functional theory in VASP, a plane-wave PAW code, using MS2, a meta-GGA functional, with spin. DFT starts from a learned potential's guess (PET-MAD or PET-OMat) where that lies near the starting structure, and from the starting structure too where the guess goes far. A few collinear magnetic orders are tried wherever a moment survives, and the relaxation keeps the starting symmetry unless such an order lowers it. All this is at 0 K, for perfectly ordered crystals, without zero-point energy, spin–orbit coupling, a Hubbard U or long-range dispersion forces. VASP gives the energies, forces and stresses, and our own optimiser moves the atoms and the cell, with the stress corrected for the finite cutoff. In our tests, runs on one structure settled in states up to 0.17 eV per atom apart, and volumes were up to 8% too small."}, "notes": ["Its times may leave out other runs that it had begun."], "structure": {"relaxed_in": null, "starting_structure": "a measured one from the Crystallography Open Database", "before_relaxation": {"space_group": "R-3c", "cell": {"a": 14.5, "c": 21.155}, "sites": [["Ce", "18e", 0.1494, 0, 0.25], ["Ce", "36f", 0.0018, 0.2597, 0.8373], ["Ce", "36f", 0.0161, 0.158, 0.0719], ["B", "12c", 0, 0, 0.165], ["B", "36f", 0.029, 0.469, 0.626], ["N", "6b", 0, 0, 0], ["N", "36f", 0.003, 0.207, 0.957], ["N", "36f", 0.0077, 0.4833, 0.4203], ["N", "36f", 0.0147, 0.1063, 0.8333], ["N", "36f", 0.044, 0.453, 0.821]]}}, "notes_on_the_results": {"notes": ["It was stopped before it finished."]}, "run_times": {"this_calculation": ["The learned potential PET-MAD, first guess at the structure, which DFT may not use (96 atoms): 20 s on 4 vCPUs (AMD EPYC).", "VASP, MS2 single point, unfinished (96 atoms, 4 k-points, spin-polarised, light settings): 6.0 h on 16 vCPUs (AMD EPYC).", "Together these used 96 vCPU-hours."]}}